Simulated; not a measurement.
{"formula": "CoSn4Bi", "space_group": "C2/c", "property": "plasma frequency and Fermi velocity", "method": {"name": "r²SCAN", "program": "The DFT code and BoltzTraP2 26.3.1", "known_error": "In our tests on 28 metals, its plasma frequencies missed the measured ones by 13% in the median and were mostly too high, most of all in the magnets Fe and FeSn, at 1.7 and 2.6 times the measured."}, "notes": ["BoltzTraP2 interpolated the bands from 11113 irreducible k-points. The sums over the Fermi surface are at 300 K, without spin–orbit coupling. The plasma frequency is Drude's, unscreened. All electrons are taken to have one mean free path λ, which isn't calculated. Correlations that make electrons heavier are left out.", "These are the figures of the magnetic order that is given, and can change much with that order.", "The remaining notes are on the crystal's structure and ground state.", "r²SCAN puts the magnetic metals Cr, Fe and Co too low in energy beside many of their compounds, so one that has been made can seem unstable, most of all where that element is among its competing phases. r²SCAN puts grey tin, the reference for Sn, about 0.1 eV per atom too far below white tin, the metal (against the real difference in Mehl et al., arXiv:2010.07168). So a metal's formation energy can be about 0.1 eV too high for each Sn atom, as our fit to measured intermetallics also finds, with a wide scatter. That changes its energy above the hull only where elemental Sn is a competing phase.", "r²SCAN can give a metal moments that are too large, or that the real one lacks, and can choose the wrong order."], "caution": "The crystal's structure or ground state is in some doubt; see the notes after the results.", "values": {"plasma_frequency_eV": 3.61, "rms_fermi_velocity_1e5_m_per_s": 4.89, "resistivity_times_mean_free_path_1e-16_ohm_m2": 20.4, "lowest_plasma_frequency_eV": 2.75, "highest_plasma_frequency_eV": 4.28, "resistivity_times_mean_free_path_along_best_axis_1e-16_ohm_m2": 15.3, "resistivity_times_mean_free_path_along_worst_axis_1e-16_ohm_m2": 31.2, "spin_polarisation_of_current_percent": 30}, "structure": {"cell": {"a": 9.156, "b": 13.796, "c": 5.522, "beta": 115.75}, "sites": [["Co", "4e", 0, 0.0097, 0.25], ["Sn", "8f", 0.1102, 0.1555, 0.592], ["Sn", "8f", 0.2432, 0.439, 0.8271], ["Bi", "4e", 0, 0.3578, 0.25]], "relaxed_in": "r²SCAN", "starting_structure": "a calculated one from the Alexandria database"}, "ground_state": {"method": "r²SCAN", "program": "dft", "energy_above_hull_meV_per_atom": 197, "magnetic_order": "ferromagnetic", "kind_of_order_is_decided_in_this_method": false}, "notes_on_the_results": {"notes": ["The plasma frequency is 4.28 eV at 21° from the normal to the ab plane, 3.64 at 2° from [10−1] and 2.75 along b, with a root mean square of 3.61.", "The resistivity times λ is 15.3 × 10⁻¹⁶ Ω m² at 18° from the normal to the ab plane, 20.0 at 18° from a and 31.2 along b, with a harmonic mean of 20.4.", "The mean plasma frequency is 2.91 eV for the majority spin and 2.13 eV for the minority spin, which add in squares. In these sums the two spins have 0.24 and 0.31 states per eV and atom, with root-mean-square velocities of 6.00 and 3.84 × 10⁵ m/s. With one relaxation time, the current's spin polarisation is 30%, in favour of the majority spin.", "The remaining notes are on the crystal's structure and ground state.", "The magnetic order is undecided, since the lowest states are too close to rank with confidence."]}, "run_times": {"this_property": ["r²SCAN single point with band energies, 30 runs (12 atoms, 324 k-points, spin-polarised): from 46 s (bands at 320 k-points) to 5.4 min (bands at 793 k-points) on 16 vCPUs, summing to 52 min.", "BoltzTraP2, band interpolation and Boltzmann transport, 4 runs (12 atoms, 13 bands): from 5 s (84 irreducible k-points) to 17 s (1,412 irreducible k-points) on 4 vCPUs (AMD EPYC), summing to 38 s.", "BoltzTraP2, band interpolation and Boltzmann transport, 2 runs (12 atoms, 14 bands): 53 s (4,313 irreducible k-points) and 7.5 min (11,113 irreducible k-points) on 32 vCPUs (AMD EPYC).", "Together these used 18 vCPU-hours."]}}